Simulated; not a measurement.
{"material": "MoSi₂ on AlGaN₂(000-1)", "family": "contacts to nitride semiconductors", "design": {"semiconductor": "AlGaN2", "face": "(000-1)", "contact": "MoSi2"}, "name": "MoSi₂ on AlGaN₂(000-1)", "semiconductor": "AlGaN2", "semiconductor_face": "(000-1)", "contact": "MoSi2", "contact_structure": "MoSi₂ type", "contact_space_group": "I4/mmm", "spin": "none, so any magnetic order is left out", "terminating_element": null, "segregated_element": null, "method": "Periodic cells of alternating semiconductor and contact, each with two interfaces and its own orientation of the contact, which takes the strain. The learned potential PET-MAD chose each cell's endings and arrangement. Our DFT code then relaxed all but the semiconductor's middle in r²SCAN (PAW, 480 eV). A barrier joins r²SCAN's Fermi level to the bulk's HSE06 band edges through the electrostatic potential in that middle, with spin–orbit coupling in the valence edge. It is the named face's, and the interface energy is the mean of that face's and the opposite one's. The interface energy is against the bulk semiconductor and the strained contact, whose strain energy is the learned potential's, at the chemical potentials given, which are in the middle of any range that is left free, and against the pure element for any added atoms. That with no reservoir has each cell at the potentials that favour it least, of those that the two crystals allow with the difference between the two mixed elements held as given. A relaxation has settled once its forces are under 0.12 eV/Å and the next step promises under 0.03 eV, or once they are under 0.35 eV/Å and two steps have gained under 0.03 eV.", "check_against_measurements": {"summary": "This method failed its comparison with measurements on such contacts. Against published electron barriers of 13 contacts on GaN and AlN, it was 1.16 eV off (root mean square), though studies of n-type and p-type layers differ by more than that among themselves. Within one study, the difference between two contacts was 1.00 eV off, which is worse than the 0.42 eV of predicting none. AlGaN₂, BN, most compounds and interface energies are unchecked. That comparison came before the search was made to favour stoichiometric faces, and a rerun of most of its cases was still worse than predicting none. The calculated gaps of GaN and AlN are 3.15 and 5.61 eV, against a measured 3.43 (Liu et al., MRS Proceedings) and 6.02 (Physical Review B 82, 075208, 2010). So these values are this method's, and aren't known to be a real contact's.", "properties": {}}, "notes": ["across this face the ordered alloy is a stack of pure planes, and each face is tried with only three of its four endings, so which parent compound's layer the contact meets, and a surplus of up to a plane, needn't be a preference", "on this polar face the barrier is rough, as the potential's slope in the semiconductor's middle is followed in a straight line to the face", "every interface is clean and at 0 K; the search lets the outer 3 to 4 Å of each crystal mix, which for a reactive metal can take up most or all of the contact, as that may be only 11 Å thick", "the search is short and can miss the lowest arrangement, and the barriers have no image lowering or band bending", "the k-mesh is shifted to leave out the zone's centre, so states at a band's very edge aren't sampled; a negative barrier means that the Fermi level lies in the band, and its size is rough", "VASP supplied the band edges' small steps from the k-mesh to the true extrema, and the spin–orbit shift", "the two mixed elements' chemical potentials differ as the energies of formation of AlN and GaN do, or as nearly as the contact allows", "in choosing the cells, any more or less N than a stoichiometric face has was priced at whichever end of the semiconductor's range of chemical potentials favours it least", "AlGaN₂ is an ordered crystal, which stands for the alloy with equal parts", "the search could add or remove outer atoms, so the element that meets the contact needn't be the one that usually ends this face"], "electron_barrier_eV": 0.72, "hole_barrier_eV": 3.46, "hse06_band_gap_eV": 4.18, "interface_energy_J_per_m2": 2.25, "interface_energy_with_no_reservoir_J_per_m2": 2.66, "values_are": "means over the cells", "cells_without_a_result": 0, "barrier_standard_error_eV": 0.19, "barrier_standard_error_is": "from the 0.27 eV by which such a contact's cells usually scatter", "chemical_potentials_against_the_elements_eV": {"Al": -2.6, "Ga": -0.65, "N": -0.65, "Mo": -0.71, "Si": -0.35}, "cells": [{"contact_face": "(101)", "contact_strains_percent": [5.1, -3.5], "area_angstrom2": 68.5, "formula": "Al32Ga33Mo20N68Si48", "electron_barrier_eV": 0.73, "hole_barrier_eV": 3.46, "interface_energy_J_per_m2": 2.13, "rough_electron_barrier_at_the_opposite_face_eV": 1.99, "k_mesh": [4, 4, 1], "largest_force_eV_per_angstrom": 0.115, "relaxation_settled": true, "thickest_mixed_layer_angstrom": 0.6, "contact_atoms": 68, "contact_atoms_over_3.6_angstrom_from_the_semiconductors": 44, "structure_from_the_learned_potential": {"lattice_angstrom": [[6.291, 0.0, 0.0], [0.0, 10.896, 0.0], [-2.163, 4.281, 35.499]], "species": ["Si", "Si", "Si", "Si", "Si", "Mo", "Mo", "Mo", "Mo", "Mo", "Si", "Si", "Si", "Ga", "Si", "Si", "Si", "Si", "Si", "Si", "N", "Si", "N", "N", "N", "Ga", "Ga", "Ga", "Ga", "Ga", "Ga", "Ga", "N", "Ga", "N", "N", "N", "N", "N", "N", "N", "Al", "Al", "Al", "Al", "Al", "Al", "Al", "Al", "N", "N", "N", "N", "N", "N", "N", "N", "Ga", "Ga", "Ga", "Ga", "Ga", "Ga", "Ga", "Ga", "N", "N", "N", "N", "N", "N", "N", "N", "Al", "Al", "Al", "Al", "Al", "Al", "Al", "Al", "N", "N", "N", "N", "N", "N", "N", "N", "Ga", "Ga", "Ga", "Ga", "Ga", "Ga", "Ga", "Ga", "N", "N", "N", "N", "N", "N", "N", "N", "Al", "Al", "Al", "Al", "Al", "Al", "Al", "Al", "N", "N", "N", "N", "N", "N", "N", "N", "Ga", "Ga", "Ga", "Ga", "Ga", "Ga", "Ga", "Ga", "N", "N", "N", "N", "N", "N", "N", "N", "Al", "Al", "Al", "Al", "Al", "Al", "Al", "Al", "N", "N", "N", "N", "N", "N", "N", "N", "Si", "Si", "Si", "Si", "Si", "Si", "Si", "Si", "Mo", "Mo", "Mo", "Mo", "Mo", "Si", "Si", "Si", "Si", "Si", "Si", "Si", "Si", "Si", "Si", "Mo", "Mo", "Mo", "Mo", "Mo", "Si", "Si", "Si", "Si", "Si", "Si", "Si", "Si", "Si", "Si", "Mo", "Mo", "Mo", "Mo", "Mo", "Si", "Si", "Si", "Si", "Si"], "cartesian_positions_angstrom": [[4.279, 6.173, -13.72], [5.58, 10.458, -13.831], [0.505, 3.99, -13.781], [3.046, 1.796, -13.8], [1.803, 8.308, -13.682], [0.686, 1.49, -12.949], [3.234, 10.303, -12.877], [5.723, 8.076, -12.773], [4.467, 3.656, -12.756], [1.939, 5.765, -12.772], [0.97, 10.063, -12.02], [2.186, 3.413, -11.964], [4.78, 1.159, -11.879], [4.025, 6.119, -10.909], [6.211, 4.75, -11.183], [3.958, 8.701, -11.075], [1.181, 6.679, -10.548], [0.848, 2.073, -10.592], [2.966, 0.094, -10.405], [6.415, 8.764, -10.34], [4.39, 1.204, -10.017], [4.283, 3.046, -10.212], [6.143, 3.379, -9.866], [3.295, 9.444, -9.69], [1.658, 0.945, -9.654], [3.202, 3.623, -8.03], [0.028, 3.632, -7.886], [3.157, 9.089, -7.842], [6.287, 9.074, -7.942], [1.579, 0.919, -7.771], [1.548, 6.368, -8.047], [4.671, 6.342, -8.037], [3.113, 5.437, -7.346], [4.714, 0.914, -7.928], [6.259, 5.466, -7.353], [1.572, 8.161, -7.283], [1.619, 2.771, -7.268], [4.725, 8.13, -7.295], [-0.029, 10.887, -7.278], [4.756, 2.707, -7.248], [3.172, 10.914, -7.209], [6.282, 5.458, -5.408], [1.57, 8.16, -5.379], [-0.014, -0.006, -5.361], [1.591, 2.75, -5.366], [3.137, 5.445, -5.412], [4.721, 8.152, -5.38], [3.159, 10.9, -5.332], [4.727, 2.726, -5.359], [4.708, 6.344, -4.83], [-0.004, 9.072, -4.818], [4.724, 0.914, -4.791], [0.008, 3.645, -4.823], [1.566, 6.347, -4.831], [3.147, 9.069, -4.817], [1.566, 0.916, -4.823], [3.159, 3.641, -4.812], [4.718, 6.356, -2.846], [0.0, 9.08, -2.846], [4.718, 0.908, -2.846], [0.0, 3.632, -2.846], [1.573, 6.356, -2.846], [3.145, 9.08, -2.846], [1.573, 0.908, -2.846], [3.145, 3.632, -2.846], [6.291, 5.448, -2.178], [1.573, 8.172, -2.178], [0.0, 0.0, -2.178], [1.573, 2.724, -2.178], [3.145, 5.448, -2.178], [4.718, 8.172, -2.178], [3.145, 10.896, -2.178], [4.718, 2.724, -2.178], [6.291, 5.448, -0.286], [1.573, 8.172, -0.286], [0.0, 0.0, -0.286], [1.573, 2.724, -0.286], [3.145, 5.448, -0.286], [4.718, 8.172, -0.286], [3.145, 10.896, -0.286], [4.718, 2.724, -0.286], [4.718, 6.356, 0.286], [0.0, 9.08, 0.286], [4.718, 0.908, 0.286], [0.0, 3.632, 0.286], [1.573, 6.356, 0.286], [3.145, 9.08, 0.286], [1.573, 0.908, 0.286], [3.145, 3.632, 0.286], [4.718, 6.356, 2.252], [0.0, 9.08, 2.252], [4.718, 0.908, 2.252], [0.0, 3.632, 2.252], [1.573, 6.356, 2.252], [3.145, 9.08, 2.252], [1.573, 0.908, 2.252], [3.145, 3.632, 2.252], [6.291, 5.448, 2.919], [1.573, 8.172, 2.919], [0.0, 0.0, 2.919], [1.573, 2.724, 2.919], [3.145, 5.448, 2.919], [4.718, 8.172, 2.919], [3.145, 10.896, 2.919], [4.718, 2.724, 2.919], [6.294, 5.452, 4.808], [1.568, 8.164, 4.802], [0.0, -0.003, 4.801], [1.581, 2.73, 4.793], [3.148, 5.459, 4.801], [4.716, 8.165, 4.802], [3.144, 10.889, 4.79], [4.722, 2.73, 4.793], [4.718, 6.355, 5.427], [-0.005, 9.066, 5.402], [4.709, 0.91, 5.368], [0.007, 3.635, 5.389], [1.576, 6.355, 5.432], [3.138, 9.066, 5.401], [1.579, 0.911, 5.372], [3.152, 3.65, 5.387], [4.691, 0.912, 7.296], [1.596, 0.914, 7.304], [3.166, 3.682, 7.32], [0.023, 3.638, 7.326], [3.123, 9.047, 7.342], [6.272, 9.056, 7.346], [4.716, 6.358, 7.383], [1.575, 6.358, 7.393], [6.284, 0.012, 7.91], [4.721, 2.74, 7.984], [1.62, 2.743, 7.99], [3.143, 10.856, 8.005], [6.288, 5.436, 8.07], [4.692, 8.171, 8.094], [1.549, 8.171, 8.108], [3.151, 5.466, 8.135], [6.267, 0.042, 9.73], [4.734, 2.748, 9.83], [1.689, 2.749, 9.844], [3.132, 10.811, 9.873], [0.01, 5.406, 9.937], [4.67, 8.184, 9.978], [1.505, 8.172, 10.0], [3.177, 5.5, 10.038], [1.599, 0.914, 10.306], [4.658, 0.908, 10.331], [0.081, 3.542, 10.45], [6.207, 9.184, 10.464], [1.525, 6.334, 10.603], [4.802, 6.385, 10.626], [3.235, 3.679, 10.615], [3.072, 9.02, 10.695], [1.268, 0.791, 12.037], [4.918, 1.059, 12.082], [0.06, 2.957, 12.16], [6.245, 9.76, 12.181], [1.255, 6.255, 12.42], [5.131, 6.456, 12.472], [3.365, 3.717, 12.503], [2.975, 8.872, 12.66], [1.964, 2.094, 13.908], [3.167, 6.326, 13.954], [0.718, 8.367, 13.949], [4.457, 10.552, 13.938], [5.629, 4.298, 13.97], [2.076, 10.441, 14.697], [5.876, 1.696, 14.779], [4.636, 8.174, 14.818], [3.36, 3.897, 14.976], [0.828, 6.018, 14.986], [4.794, 5.781, 15.893], [1.016, 3.562, 15.791], [6.113, 10.054, 15.789], [2.332, 7.928, 15.834], [3.596, 1.321, 15.757], [1.235, 1.072, 16.805], [3.753, 9.786, 16.854], [2.483, 5.441, 16.86], [5.009, 3.247, 16.83], [6.268, 7.618, 16.858], [2.671, 2.938, 17.789], [5.192, 0.767, 17.788], [3.922, 7.343, 17.818], [0.152, 5.124, 17.817], [1.411, 9.519, 17.804], [4.111, 4.802, 18.777], [0.349, 2.595, 18.768], [5.362, 9.188, 18.789], [1.591, 7.006, 18.792], [2.853, 0.448, 18.778], [0.514, 0.144, 19.8], [3.028, 8.879, 19.796], [1.777, 4.503, 19.742], [4.292, 2.309, 19.756], [5.548, 6.693, 19.741], [1.942, 2.016, 20.795], [4.456, 10.761, 20.844], [3.198, 6.413, 20.748], [5.737, 4.195, 20.698], [0.708, 8.568, 20.764]]}, "structure_relaxed_in_r2scan": {"lattice_angstrom": [[6.291, 0.0, 0.0], [0.0, 10.896, 0.0], [-2.163, 4.319, 35.47]], "species": ["Si", "Si", "Si", "Si", "Si", "Mo", "Mo", "Mo", "Mo", "Mo", "Si", "Si", "Si", "Ga", "Si", "Si", "Si", "Si", "Si", "Si", "N", "Si", "N", "N", "N", "Ga", "Ga", "Ga", "Ga", "Ga", "Ga", "Ga", "N", "Ga", "N", "N", "N", "N", "N", "N", "N", "Al", "Al", "Al", "Al", "Al", "Al", "Al", "Al", "N", "N", "N", "N", "N", "N", "N", "N", "Ga", "Ga", "Ga", "Ga", "Ga", "Ga", "Ga", "Ga", "N", "N", "N", "N", "N", "N", "N", "N", "Al", "Al", "Al", "Al", "Al", "Al", "Al", "Al", "N", "N", "N", "N", "N", "N", "N", "N", "Ga", "Ga", "Ga", "Ga", "Ga", "Ga", "Ga", "Ga", "N", "N", "N", "N", "N", "N", "N", "N", "Al", "Al", "Al", "Al", "Al", "Al", "Al", "Al", "N", "N", "N", "N", "N", "N", "N", "N", "Ga", "Ga", "Ga", "Ga", "Ga", "Ga", "Ga", "Ga", "N", "N", "N", "N", "N", "N", "N", "N", "Al", "Al", "Al", "Al", "Al", "Al", "Al", "Al", "N", "N", "N", "N", "N", "N", "N", "N", "Si", "Si", "Si", "Si", "Si", "Si", "Si", "Si", "Mo", "Mo", "Mo", "Mo", "Mo", "Si", "Si", "Si", "Si", "Si", "Si", "Si", "Si", "Si", "Si", "Mo", "Mo", "Mo", "Mo", "Mo", "Si", "Si", "Si", "Si", "Si", "Si", "Si", "Si", "Si", "Si", "Mo", "Mo", "Mo", "Mo", "Mo", "Si", "Si", "Si", "Si", "Si"], "cartesian_positions_angstrom": [[4.291, 6.128, -13.768], [5.578, 10.435, -13.816], [0.494, 3.989, -13.788], [3.067, 1.776, -13.797], [1.756, 8.322, -13.701], [0.704, 1.488, -12.95], [3.232, 10.329, -12.89], [5.692, 8.062, -12.788], [4.479, 3.653, -12.751], [1.976, 5.768, -12.755], [0.986, 10.018, -12.013], [2.17, 3.398, -12.072], [4.794, 1.157, -11.869], [4.068, 6.156, -10.81], [6.262, 4.745, -11.229], [4.028, 8.764, -11.074], [1.263, 6.659, -10.502], [0.778, 2.053, -10.613], [2.966, 0.105, -10.424], [6.438, 8.741, -10.35], [4.377, 1.233, -9.999], [4.274, 3.071, -10.224], [6.134, 3.387, -9.873], [3.316, 9.47, -9.687], [1.662, 0.994, -9.672], [3.208, 3.63, -8.034], [0.032, 3.636, -7.893], [3.166, 9.089, -7.855], [6.282, 9.057, -7.971], [1.58, 0.918, -7.789], [1.549, 6.357, -8.042], [4.65, 6.345, -8.086], [3.11, 5.431, -7.315], [4.713, 0.915, -7.946], [6.245, 5.464, -7.338], [1.577, 8.164, -7.277], [1.621, 2.768, -7.262], [4.725, 8.129, -7.275], [-0.028, 10.881, -7.283], [4.761, 2.706, -7.243], [3.17, 10.92, -7.208], [6.275, 5.461, -5.419], [1.569, 8.162, -5.39], [-0.015, -0.009, -5.376], [1.59, 2.749, -5.372], [3.136, 5.446, -5.414], [4.72, 8.15, -5.388], [3.156, 10.901, -5.342], [4.727, 2.726, -5.367], [4.707, 6.347, -4.807], [-0.003, 9.074, -4.805], [4.724, 0.912, -4.782], [0.007, 3.646, -4.809], [1.563, 6.35, -4.815], [3.146, 9.074, -4.802], [1.564, 0.915, -4.809], [3.159, 3.639, -4.796], [4.718, 6.356, -2.846], [0.0, 9.08, -2.846], [4.718, 0.908, -2.846], [0.0, 3.632, -2.846], [1.573, 6.356, -2.846], [3.145, 9.08, -2.846], [1.573, 0.908, -2.846], [3.145, 3.632, -2.846], [6.291, 5.448, -2.178], [1.573, 8.172, -2.178], [0.0, 0.0, -2.178], [1.573, 2.724, -2.178], [3.145, 5.448, -2.178], [4.718, 8.172, -2.178], [3.145, 10.896, -2.178], [4.718, 2.724, -2.178], [6.291, 5.448, -0.286], [1.573, 8.172, -0.286], [0.0, 0.0, -0.286], [1.573, 2.724, -0.286], [3.145, 5.448, -0.286], [4.718, 8.172, -0.286], [3.145, 10.896, -0.286], [4.718, 2.724, -0.286], [4.718, 6.356, 0.286], [0.0, 9.08, 0.286], [4.718, 0.908, 0.286], [0.0, 3.632, 0.286], [1.573, 6.356, 0.286], [3.145, 9.08, 0.286], [1.573, 0.908, 0.286], [3.145, 3.632, 0.286], [4.718, 6.356, 2.252], [0.0, 9.08, 2.252], [4.718, 0.908, 2.252], [0.0, 3.632, 2.252], [1.573, 6.356, 2.252], [3.145, 9.08, 2.252], [1.573, 0.908, 2.252], [3.145, 3.632, 2.252], [6.291, 5.448, 2.919], [1.573, 8.172, 2.919], [0.0, 0.0, 2.919], [1.573, 2.724, 2.919], [3.145, 5.448, 2.919], [4.718, 8.172, 2.919], [3.145, 10.896, 2.919], [4.718, 2.724, 2.919], [6.293, 5.45, 4.817], [1.566, 8.164, 4.81], [-0.001, -0.003, 4.81], [1.581, 2.73, 4.802], [3.146, 5.459, 4.809], [4.713, 8.165, 4.811], [3.143, 10.888, 4.798], [4.722, 2.73, 4.802], [4.718, 6.354, 5.419], [-0.006, 9.068, 5.395], [4.708, 0.911, 5.365], [0.009, 3.633, 5.385], [1.575, 6.355, 5.426], [3.136, 9.068, 5.394], [1.58, 0.912, 5.368], [3.153, 3.651, 5.383], [4.689, 0.907, 7.306], [1.6, 0.911, 7.313], [3.169, 3.686, 7.33], [0.029, 3.63, 7.335], [3.116, 9.042, 7.35], [6.27, 9.056, 7.352], [4.716, 6.352, 7.388], [1.573, 6.354, 7.402], [6.287, 0.014, 7.898], [4.724, 2.736, 7.963], [1.628, 2.736, 7.979], [3.143, 10.853, 7.995], [6.288, 5.428, 8.053], [4.69, 8.167, 8.061], [1.541, 8.167, 8.091], [3.15, 5.47, 8.122], [6.273, 0.042, 9.734], [4.74, 2.749, 9.827], [1.71, 2.742, 9.855], [3.135, 10.805, 9.888], [0.005, 5.396, 9.945], [4.662, 8.175, 9.962], [1.495, 8.163, 10.011], [3.178, 5.504, 10.062], [1.599, 0.902, 10.304], [4.667, 0.916, 10.313], [0.089, 3.528, 10.414], [6.194, 9.182, 10.425], [1.513, 6.327, 10.588], [4.809, 6.39, 10.603], [3.251, 3.682, 10.577], [3.072, 9.012, 10.645], [1.223, 0.79, 12.052], [4.938, 1.046, 12.084], [0.064, 2.959, 12.146], [6.191, 9.748, 12.153], [1.217, 6.189, 12.433], [5.142, 6.52, 12.481], [3.374, 3.768, 12.509], [2.996, 8.817, 12.652], [1.951, 2.123, 13.86], [3.164, 6.294, 13.911], [0.706, 8.372, 13.9], [4.44, 10.54, 13.912], [5.656, 4.31, 13.921], [2.052, 10.466, 14.651], [5.888, 1.696, 14.719], [4.63, 8.165, 14.767], [3.387, 3.868, 14.95], [0.821, 6.041, 14.952], [4.783, 5.772, 15.85], [1.012, 3.573, 15.76], [6.103, 10.07, 15.734], [2.318, 7.936, 15.78], [3.582, 1.329, 15.725], [1.214, 1.079, 16.779], [3.741, 9.782, 16.813], [2.477, 5.442, 16.827], [4.998, 3.25, 16.803], [6.25, 7.632, 16.822], [2.66, 2.943, 17.77], [5.177, 0.783, 17.751], [3.919, 7.35, 17.775], [0.138, 5.144, 17.777], [1.405, 9.528, 17.748], [4.109, 4.8, 18.747], [0.333, 2.613, 18.746], [5.358, 9.202, 18.737], [1.581, 7.016, 18.744], [2.846, 0.456, 18.738], [0.506, 0.167, 19.758], [3.028, 8.891, 19.75], [1.774, 4.528, 19.694], [4.286, 2.325, 19.727], [5.544, 6.716, 19.702], [1.928, 2.042, 20.776], [4.471, 10.762, 20.827], [3.197, 6.432, 20.712], [5.727, 4.228, 20.661], [0.707, 8.593, 20.71]]}}, {"contact_face": "(101)", "contact_strains_percent": [5.1, -3.5], "area_angstrom2": 68.5, "formula": "Al32Ga34Mo20N68Si43", "electron_barrier_eV": 0.72, "hole_barrier_eV": 3.47, "interface_energy_J_per_m2": 2.37, "rough_electron_barrier_at_the_opposite_face_eV": 1.65, "k_mesh": [4, 4, 1], "largest_force_eV_per_angstrom": 0.07, "relaxation_settled": true, "thickest_mixed_layer_angstrom": 0.0, "contact_atoms": 63, "contact_atoms_over_3.6_angstrom_from_the_semiconductors": 39, "structure_from_the_learned_potential": {"lattice_angstrom": [[6.291, 0.0, 0.0], [0.0, 10.896, 0.0], [-2.189, -0.328, 34.458]], "species": ["Si", "Si", "Si", "Si", "Si", "Si", "Si", "Si", "Si", "Si", "Mo", "Mo", "Mo", "Mo", "Mo", "Si", "Si", "Si", "Si", "Si", "N", "Ga", "N", "N", "N", "Ga", "Ga", "Ga", "N", "Ga", "Ga", "Ga", "N", "N", "N", "N", "N", "N", "N", "Ga", "Ga", "Ga", "Al", "Al", "Al", "Al", "Al", "Al", "Al", "Al", "N", "N", "N", "N", "N", "N", "N", "N", "Ga", "Ga", "Ga", "Ga", "Ga", "Ga", "Ga", "Ga", "N", "N", "N", "N", "N", "N", "N", "N", "Al", "Al", "Al", "Al", "Al", "Al", "Al", "Al", "N", "N", "N", "N", "N", "N", "N", "N", "Ga", "Ga", "Ga", "Ga", "Ga", "Ga", "Ga", "Ga", "N", "N", "N", "N", "N", "N", "N", "N", "Al", "Al", "Al", "Al", "Al", "Al", "Al", "Al", "N", "N", "N", "N", "N", "N", "N", "N", "Ga", "Ga", "Ga", "Ga", "Ga", "Ga", "Ga", "Ga", "N", "N", "N", "N", "N", "N", "N", "N", "Al", "Al", "Al", "Al", "Al", "Al", "Al", "Al", "N", "N", "N", "N", "N", "N", "N", "N", "Si", "Si", "Si", "Si", "Si", "Si", "Si", "Si", "Mo", "Mo", "Mo", "Mo", "Mo", "Si", "Si", "Si", "Si", "Si", "Si", "Si", "Si", "Si", "Si", "Mo", "Mo", "Mo", "Mo", "Mo", "Si", "Si", "Si", "Si", "Si", "Si", "Si", "Si", "Si", "Si", "Mo", "Mo", "Mo", "Mo", "Mo"], "cartesian_positions_angstrom": [[3.577, 7.44, -13.754], [1.086, 9.602, -13.722], [6.081, 5.249, -13.762], [2.393, 3.044, -13.724], [4.878, 0.899, -13.662], [0.932, 1.21, -12.846], [5.908, 7.796, -12.822], [3.421, 9.933, -12.769], [4.678, 3.382, -12.712], [2.124, 5.583, -12.908], [4.42, 5.86, -11.837], [1.965, 8.024, -11.874], [5.754, 10.213, -11.79], [0.777, 3.734, -11.9], [3.258, 1.477, -11.678], [0.186, 6.568, -10.804], [2.955, 3.657, -10.475], [4.332, 8.446, -10.681], [0.219, 1.565, -10.617], [1.893, 10.28, -10.718], [4.975, 0.874, -10.16], [5.368, 4.013, -10.105], [5.062, 7.005, -9.833], [1.698, 0.904, -9.854], [2.884, 9.049, -9.876], [2.331, 5.925, -10.243], [4.731, 0.876, -8.162], [4.759, 6.408, -7.944], [4.669, 2.629, -7.282], [3.153, 3.626, -7.984], [3.067, 9.076, -7.948], [1.639, 0.949, -7.924], [0.015, 5.481, -7.253], [6.311, 0.031, -7.345], [3.233, 5.44, -7.256], [3.193, 10.891, -7.333], [1.55, 2.757, -7.285], [4.661, 8.211, -7.263], [1.536, 8.132, -7.275], [6.264, 9.089, -7.687], [1.62, 6.3, -7.916], [6.224, 3.635, -7.833], [6.295, 5.454, -5.352], [1.573, 8.158, -5.348], [0.0, 0.03, -5.391], [1.573, 2.734, -5.375], [3.175, 5.437, -5.362], [4.692, 8.178, -5.347], [3.164, 10.902, -5.411], [4.701, 2.692, -5.385], [4.727, 6.369, -4.805], [-0.006, 9.091, -4.854], [4.722, 0.893, -4.811], [-0.015, 3.626, -4.831], [1.589, 6.347, -4.814], [3.129, 9.088, -4.821], [1.581, 0.909, -4.844], [3.147, 3.624, -4.814], [4.718, 6.356, -2.846], [0.0, 9.08, -2.846], [4.718, 0.908, -2.846], [0.0, 3.632, -2.846], [1.573, 6.356, -2.846], [3.145, 9.08, -2.846], [1.573, 0.908, -2.846], [3.145, 3.632, -2.846], [6.291, 5.448, -2.178], [1.573, 8.172, -2.178], [0.0, 0.0, -2.178], [1.573, 2.724, -2.178], [3.145, 5.448, -2.178], [4.718, 8.172, -2.178], [3.145, 10.896, -2.178], [4.718, 2.724, -2.178], [6.291, 5.448, -0.286], [1.573, 8.172, -0.286], [0.0, 0.0, -0.286], [1.573, 2.724, -0.286], [3.145, 5.448, -0.286], [4.718, 8.172, -0.286], [3.145, 10.896, -0.286], [4.718, 2.724, -0.286], [4.718, 6.356, 0.286], [0.0, 9.08, 0.286], [4.718, 0.908, 0.286], [0.0, 3.632, 0.286], [1.573, 6.356, 0.286], [3.145, 9.08, 0.286], [1.573, 0.908, 0.286], [3.145, 3.632, 0.286], [4.718, 6.356, 2.252], [0.0, 9.08, 2.252], [4.718, 0.908, 2.252], [0.0, 3.632, 2.252], [1.573, 6.356, 2.252], [3.145, 9.08, 2.252], [1.573, 0.908, 2.252], [3.145, 3.632, 2.252], [6.291, 5.448, 2.919], [1.573, 8.172, 2.919], [0.0, 0.0, 2.919], [1.573, 2.724, 2.919], [3.145, 5.448, 2.919], [4.718, 8.172, 2.919], [3.145, 10.896, 2.919], [4.718, 2.724, 2.919], [6.297, 5.451, 4.804], [1.58, 8.17, 4.803], [-0.001, -0.003, 4.804], [1.567, 2.725, 4.802], [3.153, 5.448, 4.795], [4.722, 8.176, 4.796], [3.143, 10.897, 4.794], [4.711, 2.724, 4.795], [4.72, 6.364, 5.394], [0.005, 9.073, 5.4], [4.71, 0.907, 5.394], [-0.014, 3.631, 5.392], [1.589, 6.351, 5.401], [3.151, 9.086, 5.402], [1.573, 0.906, 5.398], [3.14, 3.634, 5.401], [4.69, 0.903, 7.33], [4.73, 6.383, 7.332], [6.247, 3.635, 7.331], [1.566, 0.909, 7.338], [3.158, 9.095, 7.345], [0.01, 9.062, 7.344], [3.131, 3.632, 7.344], [1.625, 6.345, 7.345], [6.269, 10.893, 7.99], [0.015, 5.47, 7.978], [1.533, 2.736, 8.007], [1.602, 8.163, 8.029], [4.68, 2.702, 8.057], [4.715, 8.19, 8.074], [3.132, 0.004, 8.085], [3.211, 5.432, 8.079], [6.264, 10.887, 9.83], [0.03, 5.516, 9.819], [1.45, 2.745, 9.855], [1.655, 8.138, 9.89], [4.62, 2.676, 9.93], [4.736, 8.231, 9.959], [3.12, 0.007, 9.97], [3.28, 5.422, 9.964], [6.134, 3.704, 10.408], [0.086, 9.072, 10.437], [1.499, 0.941, 10.444], [1.684, 6.296, 10.418], [3.015, 3.54, 10.566], [4.727, 0.868, 10.589], [4.856, 6.476, 10.616], [3.138, 9.104, 10.636], [1.604, 5.794, 12.134], [6.097, 4.15, 12.148], [0.402, 9.258, 12.177], [1.214, 0.758, 12.205], [2.609, 3.495, 12.384], [4.977, 0.798, 12.45], [2.901, 9.156, 12.541], [5.265, 6.675, 12.514], [3.971, 4.961, 13.811], [1.279, 7.357, 13.844], [0.3, 2.579, 13.855], [5.079, 9.311, 13.916], [2.847, 0.59, 13.947], [3.683, 7.425, 14.684], [6.318, 5.254, 14.775], [1.221, 9.7, 14.848], [2.558, 3.068, 14.868], [5.121, 0.862, 14.954], [6.01, 7.768, 15.759], [4.88, 3.377, 15.678], [2.293, 5.614, 15.7], [3.55, 9.918, 15.837], [1.14, 1.172, 15.821], [3.421, 1.504, 16.82], [2.103, 8.056, 16.779], [5.912, 10.218, 16.819], [0.892, 3.679, 16.759], [4.636, 5.858, 16.754], [1.963, 10.52, 17.791], [0.681, 6.167, 17.72], [4.449, 8.33, 17.748], [5.754, 1.815, 17.771], [3.223, 3.991, 17.728], [0.508, 8.659, 18.729], [5.539, 4.322, 18.708], [3.008, 6.492, 18.7], [4.298, 10.853, 18.76], [1.8, 2.14, 18.752], [4.134, 2.428, 19.723], [2.848, 8.976, 19.724], [0.36, 0.254, 19.751], [1.59, 4.603, 19.697], [5.342, 6.801, 19.686]]}, "structure_relaxed_in_r2scan": {"lattice_angstrom": [[6.291, 0.0, 0.0], [0.0, 10.896, 0.0], [-2.166, -0.303, 34.488]], "species": ["Si", "Si", "Si", "Si", "Si", "Si", "Si", "Si", "Si", "Si", "Mo", "Mo", "Mo", "Mo", "Mo", "Si", "Si", "Si", "Si", "Si", "N", "Ga", "N", "N", "N", "Ga", "Ga", "Ga", "N", "Ga", "Ga", "Ga", "N", "N", "N", "N", "N", "N", "N", "Ga", "Ga", "Ga", "Al", "Al", "Al", "Al", "Al", "Al", "Al", "Al", "N", "N", "N", "N", "N", "N", "N", "N", "Ga", "Ga", "Ga", "Ga", "Ga", "Ga", "Ga", "Ga", "N", "N", "N", "N", "N", "N", "N", "N", "Al", "Al", "Al", "Al", "Al", "Al", "Al", "Al", "N", "N", "N", "N", "N", "N", "N", "N", "Ga", "Ga", "Ga", "Ga", "Ga", "Ga", "Ga", "Ga", "N", "N", "N", "N", "N", "N", "N", "N", "Al", "Al", "Al", "Al", "Al", "Al", "Al", "Al", "N", "N", "N", "N", "N", "N", "N", "N", "Ga", "Ga", "Ga", "Ga", "Ga", "Ga", "Ga", "Ga", "N", "N", "N", "N", "N", "N", "N", "N", "Al", "Al", "Al", "Al", "Al", "Al", "Al", "Al", "N", "N", "N", "N", "N", "N", "N", "N", "Si", "Si", "Si", "Si", "Si", "Si", "Si", "Si", "Mo", "Mo", "Mo", "Mo", "Mo", "Si", "Si", "Si", "Si", "Si", "Si", "Si", "Si", "Si", "Si", "Mo", "Mo", "Mo", "Mo", "Mo", "Si", "Si", "Si", "Si", "Si", "Si", "Si", "Si", "Si", "Si", "Mo", "Mo", "Mo", "Mo", "Mo"], "cartesian_positions_angstrom": [[3.563, 7.411, -13.79], [1.07, 9.58, -13.773], [6.072, 5.223, -13.8], [2.404, 3.01, -13.774], [4.871, 0.883, -13.718], [0.937, 1.162, -12.89], [5.886, 7.766, -12.895], [3.403, 9.894, -12.821], [4.713, 3.327, -12.746], [2.128, 5.545, -12.975], [4.392, 5.84, -11.839], [1.947, 7.998, -11.912], [5.725, 10.22, -11.856], [0.776, 3.684, -11.98], [3.235, 1.46, -11.76], [0.158, 6.578, -10.878], [2.991, 3.632, -10.508], [4.325, 8.421, -10.744], [0.206, 1.553, -10.674], [1.926, 10.259, -10.786], [4.996, 0.862, -10.128], [5.474, 4.008, -10.114], [5.074, 7.016, -9.851], [1.667, 0.843, -9.891], [2.914, 9.059, -9.9], [2.289, 5.887, -10.274], [4.732, 0.887, -8.162], [4.776, 6.398, -7.976], [4.657, 2.631, -7.261], [3.144, 3.615, -8.04], [3.077, 9.081, -7.978], [1.629, 0.942, -7.965], [0.024, 5.506, -7.214], [6.309, 0.024, -7.328], [3.249, 5.433, -7.256], [3.184, 10.891, -7.332], [1.532, 2.749, -7.294], [4.66, 8.207, -7.262], [1.551, 8.137, -7.272], [6.269, 9.081, -7.676], [1.634, 6.287, -7.952], [6.199, 3.663, -7.865], [6.298, 5.462, -5.353], [1.579, 8.155, -5.365], [0.001, 0.035, -5.401], [1.566, 2.738, -5.402], [3.177, 5.435, -5.382], [4.689, 8.174, -5.361], [3.162, 10.906, -5.428], [4.695, 2.7, -5.396], [4.725, 6.372, -4.782], [-0.004, 9.09, -4.833], [4.721, 0.896, -4.794], [-0.016, 3.632, -4.807], [1.597, 6.352, -4.791], [3.131, 9.092, -4.805], [1.582, 0.913, -4.823], [3.139, 3.628, -4.795], [4.718, 6.356, -2.846], [0.0, 9.08, -2.846], [4.718, 0.908, -2.846], [0.0, 3.632, -2.846], [1.573, 6.356, -2.846], [3.145, 9.08, -2.846], [1.573, 0.908, -2.846], [3.145, 3.632, -2.846], [6.291, 5.448, -2.178], [1.573, 8.172, -2.178], [0.0, 0.0, -2.178], [1.573, 2.724, -2.178], [3.145, 5.448, -2.178], [4.718, 8.172, -2.178], [3.145, 10.896, -2.178], [4.718, 2.724, -2.178], [6.291, 5.448, -0.286], [1.573, 8.172, -0.286], [0.0, 0.0, -0.286], [1.573, 2.724, -0.286], [3.145, 5.448, -0.286], [4.718, 8.172, -0.286], [3.145, 10.896, -0.286], [4.718, 2.724, -0.286], [4.718, 6.356, 0.286], [0.0, 9.08, 0.286], [4.718, 0.908, 0.286], [0.0, 3.632, 0.286], [1.573, 6.356, 0.286], [3.145, 9.08, 0.286], [1.573, 0.908, 0.286], [3.145, 3.632, 0.286], [4.718, 6.356, 2.252], [0.0, 9.08, 2.252], [4.718, 0.908, 2.252], [0.0, 3.632, 2.252], [1.573, 6.356, 2.252], [3.145, 9.08, 2.252], [1.573, 0.908, 2.252], [3.145, 3.632, 2.252], [6.291, 5.448, 2.919], [1.573, 8.172, 2.919], [0.0, 0.0, 2.919], [1.573, 2.724, 2.919], [3.145, 5.448, 2.919], [4.718, 8.172, 2.919], [3.145, 10.896, 2.919], [4.718, 2.724, 2.919], [6.295, 5.451, 4.816], [1.58, 8.169, 4.814], [-0.004, -0.004, 4.813], [1.563, 2.726, 4.812], [3.152, 5.448, 4.806], [4.72, 8.176, 4.806], [3.14, 10.897, 4.803], [4.707, 2.724, 4.806], [4.718, 6.366, 5.389], [0.004, 9.072, 5.391], [4.707, 0.907, 5.385], [-0.017, 3.631, 5.386], [1.589, 6.352, 5.394], [3.151, 9.088, 5.395], [1.57, 0.907, 5.388], [3.137, 3.635, 5.393], [4.682, 0.9, 7.337], [4.729, 6.384, 7.346], [6.24, 3.633, 7.343], [1.561, 0.906, 7.343], [3.161, 9.095, 7.355], [0.012, 9.054, 7.349], [3.125, 3.629, 7.352], [1.631, 6.338, 7.356], [6.265, 10.887, 7.964], [0.018, 5.469, 7.956], [1.528, 2.73, 7.986], [1.605, 8.159, 8.004], [4.674, 2.699, 8.03], [4.719, 8.193, 8.06], [3.122, 0.005, 8.067], [3.213, 5.426, 8.064], [6.251, 10.88, 9.82], [0.027, 5.513, 9.82], [1.443, 2.735, 9.859], [1.666, 8.138, 9.889], [4.612, 2.679, 9.931], [4.74, 8.224, 9.984], [3.104, 0.006, 9.985], [3.283, 5.412, 9.988], [6.138, 3.695, 10.355], [0.106, 9.079, 10.412], [1.468, 0.927, 10.432], [1.68, 6.301, 10.371], [3.01, 3.525, 10.546], [4.721, 0.871, 10.541], [4.849, 6.462, 10.577], [3.145, 9.104, 10.594], [1.573, 5.801, 12.11], [6.13, 4.18, 12.119], [0.406, 9.222, 12.183], [1.182, 0.771, 12.216], [2.55, 3.428, 12.419], [4.966, 0.841, 12.416], [2.924, 9.145, 12.54], [5.313, 6.72, 12.572], [3.954, 4.972, 13.773], [1.326, 7.37, 13.812], [0.301, 2.598, 13.794], [5.087, 9.314, 13.859], [2.868, 0.586, 13.892], [3.721, 7.418, 14.673], [6.304, 5.256, 14.74], [1.249, 9.704, 14.786], [2.541, 3.098, 14.849], [5.114, 0.898, 14.938], [6.04, 7.779, 15.717], [4.884, 3.392, 15.675], [2.3, 5.616, 15.681], [3.571, 9.941, 15.806], [1.161, 1.18, 15.772], [3.442, 1.527, 16.777], [2.132, 8.059, 16.747], [5.937, 10.232, 16.776], [0.905, 3.691, 16.728], [4.652, 5.87, 16.715], [1.982, 10.526, 17.758], [0.698, 6.163, 17.692], [4.467, 8.336, 17.721], [5.774, 1.819, 17.752], [3.24, 3.998, 17.719], [0.527, 8.662, 18.694], [5.556, 4.332, 18.689], [3.022, 6.502, 18.68], [4.314, 10.863, 18.73], [1.816, 2.149, 18.727], [4.152, 2.425, 19.678], [2.862, 8.976, 19.689], [0.381, 0.252, 19.712], [1.611, 4.604, 19.666], [5.357, 6.797, 19.652]]}}], "notes_on_the_results": {"notes": ["the search could add or remove atoms at the chemical potentials given, as if from a reservoir, and the interface energy includes what that gained; had the two crystals been their only source, with pure elements left over or the alloy's proportions shifted, the same cells would give 2.66 J/m², or less if those elements reacted in turn"]}, "run_times": ["structure search with the learned potential PET-MAD, 3 runs (169 to 201 atoms): 637 to 861 s each on 16 vCPUs (AMD EPYC, Intel Xeon).", "r²SCAN relaxation in our DFT code, 2 runs (197 to 201 atoms): 269 to 286 s each on 16 vCPUs (AMD EPYC, Intel Xeon).", "r²SCAN single point in our DFT code (201 atoms): 1,129 s on 16 vCPUs (AMD EPYC).", "r²SCAN single point in our DFT code (197 atoms): 213 s on 16 vCPUs (AMD EPYC)."]}